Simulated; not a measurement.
{"material": "amorphous SiO₂/largely crystalline HfO₂ with an oxide layer of 50% Ca and 50% La", "family": "dipole layers between amorphous silica and largely crystalline hafnia", "design": {"dopant": "Ca", "codopant": "La", "share": 50}, "added_cations_1e14_per_cm2": {"Ca": 3.63, "La": 3.63}, "method": "Learned potentials made this structure. NEP89 quenched the two films, and PET-MAD relaxed them, and then, with every mass set to 25 u, melted the middle of the stack at 5000 K, held it at 3200 K for 4.5 ps, cooled it to 1400 K in 9 ps and then to 100 K, and relaxed it. r²SCAN at 500 eV (PAW, Γ point, dipole correction) then relaxed it for up to 12 steps, towards 0.12 eV/Å. Atoms tagged 0 stayed where the potentials put them, and those tagged 2 moved as one body. The undoped stacks' and crystalline oxides' values were calculated beforehand in the DFT code, with the same PAW files. A threshold shift is the vacuum step of a blank, which is the same stack with a layer of HfO₂, less this stack's.", "check_against_measurements": "This method missed its check: for six elements, differences between mean shifts were 0.32 V off, where 0.25 was allowed and predicting no change gives 0.44. That supports a large change's direction, and not its size. The other quantities are unchecked. No measured shift was compared for Ca.", "limits": "There is no silicon channel, gate metal or fixed charge, and the layer was put at the interface by hand. The potentials have no explicit long-range electrostatics. PET-MAD's energies favour large dipoles more than r²SCAN's do, so it probably exaggerates differences between layers. The slab's free faces can set its gap. The melt's height is fixed by an assumed volume for each oxide, which the added thickness mostly repeats.", "note": "This is one small glass. Its step scatters from glass to glass by 0.6 to 1.2 V, depending on the layer, so only the mean of many is a prediction. A state's shares are as the DFT code divides it among the atoms, and another division would give other shares.", "zero_of_the_shifts": "The blank only adds HfO₂ to HfO₂, which should shift nothing, yet its vacuum step lies 0.26 ± 0.05 V from that of the stack with no layer, for an unknown cause. So the zero of these shifts is unsure by about that much, and those from the blank were mostly more negative than the measured ones.", "threshold_shift_of_all_cells_V": {"mean": -0.722, "standard_error": 0.076, "cells": 127, "mean_from_the_stack_with_no_layer": -0.454}, "r2SCAN": {"vacuum_step_hafnia_less_silica_eV": -0.902, "slab_gap_eV": 4.163, "highest_filled_state_shares": {"O": 0.94, "Si": 0.01, "Hf": 0.02, "Ca": 0.0, "La": 0.02}, "lowest_empty_state_shares": {"O": 0.39, "Si": 0.0, "Hf": 0.61, "Ca": 0.0, "La": 0.0}, "threshold_shift_V": -0.393, "largest_force_left_eV_per_angstrom": 0.072, "dopants": {"Ca": {"effective_coordination_number": 5.37, "oxygen_bond_angstrom": 2.378, "share_of_its_oxygens_on_Si": 0.64, "share_of_its_oxygens_on_Hf": 0.45}, "La": {"effective_coordination_number": 4.66, "oxygen_bond_angstrom": 2.375, "share_of_its_oxygens_on_Si": 0.65, "share_of_its_oxygens_on_Hf": 0.35}}, "Si_O_Si_bridges": 41, "oxygens_on_one_Si": 14, "O_O_bonds": 0}, "structure_from_the_learned_potentials": {"cell_angstrom": [10.5, 10.5, 29.0], "elements": "O O Si O O O O Si O O O Si O O O Si O Si Si O O O O O O O Si O Si Si O O O Si O O Si O Si O Si O O O O Si O O Si O Si O O O O Si O O Si O O Si Si O O Si Si O Si Si O O O O Hf O O O O O O O O O Hf Hf O Hf Hf O O Hf O Hf O O O Hf O Hf Hf O O O O O O Hf Hf O O O Hf Hf O O Hf O Hf O O Hf O O O Hf O O O O Hf Hf O Hf O O O Hf O O O O Hf Hf O Ca O Ca Ca O La La O O O O O La O O La Ca", "tags": "100010011000011001001011001001101010111110011001111100111000010011110011221211122212221211122112112121212221221112121211222212211112221121112121111111111111111111", "positions_angstrom": [[6.509, 9.221, 9.878], [10.329, 9.98, 5.461], [3.38, 1.358, 6.164], [6.757, 5.049, 8.358], [2.153, 7.194, 10.396], [6.169, 8.656, 5.661], [4.841, 9.188, 7.843], [3.756, 7.164, 10.656], [2.35, 4.528, 11.73], [3.032, 5.545, 5.236], [8.821, 7.913, 5.537], [7.364, 7.682, 6.204], [7.902, 3.769, 6.389], [8.286, 7.255, 10.056], [2.924, 2.304, 10.323], [0.332, 0.782, 6.279], [10.494, 8.426, 7.569], [4.066, 2.12, 9.189], [10.331, 9.633, 8.658], [9.469, 2.91, 8.385], [9.187, 6.177, 14.574], [4.723, 3.605, 8.985], [4.663, 6.164, 9.733], [4.918, 0.781, 9.697], [10.488, 4.592, 6.681], [1.016, 7.548, 5.27], [10.14, 3.72, 9.693], [3.54, 8.05, 5.898], [9.413, 3.357, 6.824], [3.14, 5.344, 12.956], [6.282, 10.4, 13.607], [0.295, 0.471, 7.883], [8.219, 1.448, 12.572], [10.304, 8.426, 5.939], [2.081, 5.888, 14.044], [1.853, 0.997, 5.844], [1.016, 8.101, 11.122], [7.947, 6.161, 12.338], [1.967, 2.998, 11.425], [8.054, 0.926, 15.163], [7.874, 0.253, 13.653], [9.912, 2.078, 5.957], [6.963, 6.157, 5.901], [6.266, 4.312, 10.915], [0.87, 4.63, 9.146], [3.625, 4.202, 6.002], [1.872, 6.428, 7.401], [1.298, 8.936, 12.458], [7.762, 8.5, 9.216], [4.127, 8.745, 10.399], [5.638, 4.827, 9.552], [0.602, 9.307, 10.044], [3.558, 1.579, 7.771], [3.666, 2.724, 5.312], [1.995, 2.129, 12.79], [5.042, 9.66, 9.404], [2.245, 3.062, 15.46], [4.324, 0.111, 5.697], [2.386, 6.914, 5.918], [5.187, 4.408, 6.369], [7.48, 7.823, 7.804], [8.953, 6.254, 11.109], [4.714, 9.126, 6.242], [2.556, 3.998, 7.225], [10.347, 7.003, 11.507], [7.726, 5.888, 13.939], [2.311, 1.781, 14.458], [0.405, 2.763, 10.819], [6.7, 4.818, 6.746], [1.29, 4.928, 7.637], [9.172, 4.75, 10.48], [8.791, 9.746, 9.087], [6.437, 5.694, 23.7], [1.187, 8.448, 21.939], [9.903, 0.967, 15.985], [1.179, 5.721, 21.748], [9.055, 9.643, 13.43], [9.741, 3.008, 16.33], [6.445, 4.955, 19.962], [4.691, 8.45, 21.928], [4.69, 0.475, 21.742], [6.438, 0.444, 23.695], [8.314, 4.61, 18.066], [2.935, 5.696, 23.694], [9.94, 9.568, 22.237], [8.185, 1.731, 23.332], [2.974, 4.573, 20.114], [8.186, 6.98, 23.33], [1.138, 0.41, 19.546], [10.037, 1.779, 20.028], [1.044, 4.296, 18.043], [4.687, 1.733, 23.326], [4.686, 3.199, 21.937], [4.456, 0.685, 19.675], [5.29, 2.395, 19.222], [9.937, 8.133, 23.764], [2.675, 6.818, 18.927], [8.392, 0.539, 19.679], [6.435, 8.136, 23.751], [4.522, 5.851, 19.539], [4.687, 6.985, 23.321], [6.194, 9.079, 16.174], [6.435, 2.885, 23.761], [8.315, 9.926, 18.008], [1.183, 3.196, 21.936], [9.934, 5.691, 23.7], [8.193, 8.445, 21.939], [9.948, 8.404, 17.935], [9.932, 4.315, 22.23], [9.934, 2.883, 23.757], [5.049, 7.67, 18.828], [9.911, 4.478, 20.106], [8.379, 5.891, 19.586], [2.934, 4.316, 22.23], [9.913, 9.676, 20.062], [2.94, 8.135, 23.751], [3.21, 8.568, 17.991], [9.94, 0.443, 23.708], [9.833, 3.075, 18.419], [10.191, 6.949, 19.484], [2.934, 2.884, 23.756], [2.94, 9.568, 22.226], [8.192, 0.469, 21.752], [4.688, 5.72, 21.744], [7.898, 7.432, 18.4], [1.185, 1.732, 23.328], [2.941, 0.444, 23.693], [2.705, 1.63, 19.224], [4.629, 10.174, 17.952], [6.464, 10.084, 19.979], [6.478, 3.525, 18.159], [6.437, 4.316, 22.231], [8.183, 3.192, 21.937], [1.184, 6.982, 23.328], [5.786, 2.957, 16.419], [0.845, 0.948, 14.594], [8.184, 5.719, 21.748], [1.208, 5.609, 19.582], [4.795, 4.896, 17.828], [2.96, 9.732, 20.127], [1.182, 0.473, 21.748], [0.289, 1.238, 17.793], [6.444, 9.568, 22.226], [6.516, 8.908, 18.073], [6.446, 6.737, 14.49], [0.014, 0.539, 12.316], [3.891, 6.706, 12.233], [5.283, 4.922, 15.433], [5.692, 0.832, 15.794], [0.19, 6.986, 16.739], [4.922, 8.51, 14.382], [0.138, 8.089, 14.46], [3.403, 8.168, 16.11], [7.946, 2.107, 18.49], [7.248, 4.339, 14.139], [3.649, 0.92, 14.631], [10.033, 9.453, 16.148], [6.335, 2.96, 12.65], [1.311, 9.288, 18.215], [4.334, 4.39, 13.48], [0.466, 4.867, 15.672], [3.121, 3.19, 17.724]]}, "structure_after_r2SCAN": {"cell_angstrom": [10.5, 10.5, 29.0], "elements": "O O Si O O O O Si O O O Si O O O Si O Si Si O O O O O O O Si O Si Si O O O Si O O Si O Si O Si O O O O Si O O Si O Si O O O O Si O O Si O O Si Si O O Si Si O Si Si O O O O Hf O O O O O O O O O Hf Hf O Hf Hf O O Hf O Hf O O O Hf O Hf Hf O O O O O O Hf Hf O O O Hf Hf O O Hf O Hf O O Hf O O O Hf O O O O Hf Hf O Hf O O O Hf O O O O Hf Hf O Ca O Ca Ca O La La O O O O O La O O La Ca", "tags": "100010011000011001001011001001101010111110011001111100111000010011110011221211122212221211122112112121212221221112121211222212211112221121112121111111111111111111", "positions_angstrom": [[6.532, 9.161, 9.892], [10.329, 9.98, 5.461], [3.38, 1.358, 6.164], [6.757, 5.049, 8.358], [2.201, 7.158, 10.255], [6.169, 8.656, 5.661], [4.841, 9.188, 7.843], [3.786, 7.136, 10.606], [2.371, 4.476, 11.606], [3.032, 5.545, 5.236], [8.821, 7.913, 5.537], [7.364, 7.682, 6.204], [7.902, 3.769, 6.389], [8.474, 7.284, 9.967], [2.947, 2.215, 10.286], [0.332, 0.782, 6.279], [10.494, 8.426, 7.569], [4.106, 2.103, 9.174], [10.331, 9.633, 8.658], [9.469, 2.91, 8.385], [9.281, 5.951, 14.379], [4.723, 3.605, 8.985], [4.729, 6.156, 9.713], [4.987, 0.768, 9.659], [10.488, 4.592, 6.681], [1.016, 7.548, 5.27], [10.162, 3.7, 9.686], [3.54, 8.05, 5.898], [9.413, 3.357, 6.824], [3.148, 5.256, 12.857], [6.387, 10.268, 13.399], [0.295, 0.471, 7.883], [8.329, 1.306, 12.422], [10.304, 8.426, 5.939], [2.045, 5.771, 13.912], [1.853, 0.997, 5.844], [1.09, 8.04, 11.046], [7.944, 6.254, 12.225], [1.991, 2.94, 11.364], [8.162, 0.697, 15.0], [7.989, 0.08, 13.473], [9.912, 2.078, 5.957], [6.963, 6.157, 5.901], [6.323, 4.238, 10.888], [0.879, 4.625, 9.14], [3.625, 4.202, 6.002], [1.872, 6.428, 7.401], [1.467, 8.847, 12.367], [7.805, 8.502, 9.202], [4.154, 8.726, 10.396], [5.67, 4.798, 9.564], [0.598, 9.275, 10.034], [3.558, 1.579, 7.771], [3.666, 2.724, 5.312], [2.038, 2.071, 12.722], [5.076, 9.636, 9.406], [2.366, 2.892, 15.367], [4.324, 0.111, 5.697], [2.386, 6.914, 5.918], [5.187, 4.408, 6.369], [7.48, 7.823, 7.804], [9.023, 6.257, 11.06], [4.714, 9.126, 6.242], [2.556, 3.998, 7.225], [10.445, 6.94, 11.491], [7.796, 5.743, 13.777], [2.411, 1.631, 14.35], [0.432, 2.71, 10.767], [6.7, 4.818, 6.746], [1.29, 4.928, 7.637], [9.209, 4.734, 10.482], [8.784, 9.784, 9.044], [6.609, 5.446, 23.485], [1.358, 8.2, 21.725], [10.003, 0.7, 15.841], [1.35, 5.472, 21.534], [9.165, 9.479, 13.223], [9.854, 2.732, 16.182], [6.614, 4.703, 19.749], [4.862, 8.202, 21.713], [4.861, 0.227, 21.528], [6.609, 0.196, 23.481], [8.499, 4.401, 17.851], [3.106, 5.448, 23.479], [10.111, 9.32, 22.022], [8.357, 1.483, 23.118], [3.146, 4.33, 19.893], [8.357, 6.732, 23.115], [1.301, 0.151, 19.347], [10.203, 1.528, 19.858], [1.181, 4.059, 17.863], [4.858, 1.485, 23.112], [4.857, 2.951, 21.723], [4.616, 0.445, 19.463], [5.392, 2.146, 18.876], [10.108, 7.885, 23.55], [2.849, 6.573, 18.72], [8.558, 0.294, 19.473], [6.606, 7.887, 23.537], [4.694, 5.626, 19.333], [4.858, 6.737, 23.107], [6.365, 8.916, 15.965], [6.606, 2.637, 23.546], [8.476, 9.731, 17.771], [1.354, 2.948, 21.722], [10.106, 5.443, 23.485], [8.364, 8.197, 21.725], [10.097, 8.167, 17.744], [10.104, 4.067, 22.015], [10.105, 2.635, 23.543], [5.22, 7.435, 18.605], [10.071, 4.242, 19.91], [8.548, 5.66, 19.374], [3.105, 4.068, 22.015], [10.069, 9.419, 19.853], [3.112, 7.886, 23.536], [3.37, 8.326, 17.792], [10.112, 0.194, 23.494], [9.987, 2.827, 18.257], [10.355, 6.707, 19.281], [3.106, 2.636, 23.542], [3.111, 9.319, 22.011], [8.364, 0.221, 21.537], [4.86, 5.472, 21.53], [8.061, 7.222, 18.213], [1.357, 1.483, 23.114], [3.113, 0.195, 23.479], [2.851, 1.379, 19.058], [4.78, 9.939, 17.74], [6.628, 9.846, 19.76], [6.65, 3.318, 17.922], [6.608, 4.068, 22.017], [8.355, 2.944, 21.722], [1.355, 6.734, 23.114], [6.052, 2.79, 16.145], [0.973, 0.764, 14.476], [8.356, 5.471, 21.533], [1.373, 5.38, 19.381], [4.962, 4.678, 17.623], [3.139, 9.476, 19.912], [1.354, 0.225, 21.533], [0.418, 0.973, 17.629], [6.615, 9.32, 22.012], [6.678, 8.689, 17.854], [6.534, 6.535, 14.427], [0.136, 0.412, 12.211], [3.881, 6.648, 12.174], [5.364, 4.737, 15.278], [5.8, 0.656, 15.637], [0.321, 6.734, 16.56], [5.074, 8.343, 14.186], [0.288, 7.844, 14.273], [3.557, 7.961, 15.905], [8.087, 1.905, 18.367], [7.332, 4.187, 13.859], [3.767, 0.79, 14.458], [10.203, 9.199, 15.961], [6.393, 2.72, 12.521], [1.472, 9.03, 18.024], [4.329, 4.297, 13.366], [0.509, 4.62, 15.525], [3.256, 2.991, 17.618]]}, "run_times": ["melt and quench of 2 cells with the learned potential PET-MAD, 64 runs (162 atoms): 2,109 to 5,651 s each on 4 vCPUs (AMD EPYC, Intel Xeon).", "r²SCAN relaxation, 128 runs (162 atoms): 99 to 1,797 s each on 16 vCPUs (AMD EPYC, Intel Xeon).", "HSE06 single point, 4 runs (162 atoms): 420 to 709 s each on 16 vCPUs (AMD EPYC)."]}